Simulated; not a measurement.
{"formula": "C4H8Cl2GeO2", "space_group": "C2/c", "property": "relaxed structure and formation energy", "method": {"name": "r²SCAN+rVV10", "program": "dft", "known_error": "On molecular and organic crystals with hydrogen in our tests, none with a Hubbard U, it put 14 formation energies 0.1 eV per atom below their measured enthalpies, and made volumes 5% too small, on average. Its competing phases and elements may have used one too. Put on one zero, their energies agreed within 0.13 meV per atom in nine of ten, but about one magnetic run in fifty ended in another state."}, "notes": ["A learned potential took the relaxation's first steps, and DFT finished it. No distortion of lower symmetry was looked for, except any that an order of spins or orbitals brings, so the crystal may be unstable against one.", "The hull is built from a list of measured and predicted phases of these elements, in the same method. Most of those were relaxed by a learned potential and then loosely by DFT, which in a few left the potential's cell as it was.", "The formation energy leaves out zero-point energy, which matters with so much hydrogen.", "An organic compound can lie far above the hull and still keep, since its bonds change only over high barriers.", "The groups are judged by their atoms' distances, and leave out bonds to metals.", "A label such as H1 counts that element's sites, in the structure's order.", "Our list of phases has no other structure of this formula, so none was compared.", "The gap in r²SCAN+rVV10 is typically 20 to 30% too narrow, by our tests."], "values": {"formation_energy_eV_per_atom": -0.463, "energy_above_hull_meV_per_atom": 179, "cohesive_energy_eV_per_atom": 4.1, "band_gap_eV": 4.38, "gap_is_direct": false, "least_direct_gap_eV": 4.67, "density_g_per_cm3": 2.06, "volume_Å3_per_atom": 10.96, "magnetic_order": "none", "covalent_groups_of_non_metals_per_formula_unit": {"C4H8O2": 1}, "dimensions_of_bonding": 1, "is_polar": false, "nearest_neighbours_Å": {"H–C": 1.09, "C–O": 1.44, "Ge–Cl": 2.3}, "neighbours": {"Ge": "2 Cl at 2.30 Å and 2 O at 2.38 Å [GeCl₂O₂, all to one side, with angles of 85, 90, 93 and 173°]", "H1, H2, H3 and H4": "1 C at 1.09 to 1.10 Å", "C1 and C2": "2 H at 1.09 to 1.10 Å (109 to 110° apart), 1 O at 1.44 Å and 1 C at 1.50 to 1.51 Å (O–C–C 110°)", "O": "2 C at 1.44 Å (110° apart) and 1 Ge at 2.38 Å", "Cl": "1 Ge at 2.30 Å"}, "lowest_mixture_of_other_formulas": [{"formula": "CH4", "space_group": "I-43m", "share_of_atoms": 0.441, "formation_energy_eV_per_atom": -0.258, "structure_is_from": "the Materials Project"}, {"formula": "(H3O)Cl·2H2O", "space_group": "Cc", "share_of_atoms": 0.185, "formation_energy_eV_per_atom": -1.036, "structure_is_from": "the Materials Project"}, {"formula": "C", "share_of_atoms": 0.147}, {"formula": "GeCl4", "space_group": "P2_1/c", "share_of_atoms": 0.126, "formation_energy_eV_per_atom": -1.155, "structure_is_from": "the Materials Project"}, {"formula": "GeO2", "space_group": "P4_2/mnm", "share_of_atoms": 0.101, "formation_energy_eV_per_atom": -1.903, "structure_is_from": "the Materials Project"}], "energy_above_that_mixture_meV_per_atom": 179}, "measured": ["Measured at 173 K: a = 7.581 Å, b = 11.697 Å, c = 8.780 Å and β = 97.13° (Denk et al., Acta Crystallographica C, 1998; COD 2007920). The relaxed volume is 3.5% smaller. In the measured cell, the relaxed fractional coordinates put every atom but H within 0.06 Å of its measured place, and every H within 0.16 Å. A measured place of H is often rough, above all where it was found with X-rays, which hardly see H and put it too near the atom that it is bonded to.", "Measured: volume 11.36 Å³/atom (173 K, diffraction)."], "structure": {"cell": {"a": 7.521, "b": 11.63, "c": 8.576, "beta": 96.42}, "sites": [["Ge", "4e", 0, 0.0234, 0.25], ["H", "8f", 0.1211, 0.3599, 0.9066], ["H", "8f", 0.1205, 0.4313, 0.4075], ["H", "8f", 0.1636, 0.2899, 0.7294], ["H", "8f", 0.1636, 0.3603, 0.2314], ["C", "8f", 0.0984, 0.3631, 0.7784], ["C", "8f", 0.0984, 0.434, 0.2791], ["O", "8f", 0.1817, 0.4645, 0.7239], ["Cl", "8f", 0.0173, 0.1592, 0.4465]], "relaxed_in": "r²SCAN+rVV10", "before_relaxation": {"source": "a measured one from the Crystallography Open Database", "space_group": "C2/c", "cell": {"a": 7.581, "b": 11.697, "c": 8.78, "beta": 97.13}, "sites": [["Ge", "4e", 0, 0.0248, 0.25], ["H", "8f", 0.1124, 0.3603, 0.8933], ["H", "8f", 0.1119, 0.4349, 0.3937], ["H", "8f", 0.1542, 0.2933, 0.7426], ["H", "8f", 0.1545, 0.3674, 0.2435], ["C", "8f", 0.0973, 0.3624, 0.7797], ["C", "8f", 0.0974, 0.4366, 0.2801], ["O", "8f", 0.182, 0.4629, 0.7285], ["Cl", "8f", 0.02, 0.1574, 0.4419]]}}, "notes_on_the_results": {"notes": ["The strongest bonds, judged by their lengths, form chains, and the shortest contact between those is H–H at 2.18 Å. Between atoms other than H it is Ge–Cl at 3.37 Å.", "The formation energy is relative to diamond Ge, H₂ molecules, graphite, O₂ molecules and Cl₂ molecules.", "The relaxed crystal is itself among the listed phases, and the Materials Project or the COD lists a sample in its space group.", "No moments survive from a start with parallel spins.", "The band gap is indirect, from a point near k = (0.01, 1, 0.46) to a point near k = (0.49, 0, 0.17). The least direct gap lies at a point near k = (0.51, 0.03, −0.51). Here k is in the reciprocal axes of the conventional cell."]}, "run_times": {"relaxation_and_ground_state": ["The learned potential PET-MAD, first guess at the structure, which DFT may not use (34 atoms): 13 s on 4 vCPUs (Intel Xeon).", "r²SCAN+rVV10 single point (34 atoms, 24 k-points, spin-polarised): 11 s on 16 vCPUs (AMD EPYC).", "r²SCAN+rVV10 relaxation, 2 runs (34 atoms): 14 s (135 k-points, 2 steps) and 17 s (24 k-points, 12 steps) on 16 vCPUs (AMD EPYC).", "r²SCAN+rVV10 single point with band energies, 4 runs (34 atoms, 24 k-points): from 7 s (bands at 17 k-points) to 13 s (bands at 49 k-points) on 16 vCPUs (AMD EPYC), summing to 38 s.", "Together these used 22 vCPU-minutes."]}}